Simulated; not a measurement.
{"formula": "SrZr(BO3)2", "space_group": "R-3", "property": "Seebeck coefficient against doping and temperature", "of": {"carriers": "electrons"}, "method": {"name": "Boltzmann equation at a constant relaxation time, on r²SCAN's bands with spin–orbit coupling", "program": "The DFT code and BoltzTraP2 26.3.1", "known_error": "In our only tests with gaps over 1 eV in r²SCAN, on three oxides and TiCoSb, whose gaps reach 2.2 eV, it fell short of all 14 measured coefficients, typically by a third."}, "notes": ["BoltzTraP2 interpolated the bands from 126 k-points that symmetry leaves distinct, and misses further points near the edges by about 1 meV.", "Each mass is that of one parabolic band with as many electrons and the same conductivity or Seebeck coefficient.", "The values without an axis are for grains of all orientations side by side.", "While one sign of carrier conducts, the coefficient depends on how the relaxation time changes with energy, and not on its length. The second set of values has scattering in proportion to the density of states, which in doped crystals missed measurements by more, nearly always falling short, and sometimes had the wrong sign.", "Doping only moves the Fermi level in the static crystal's bands, which is crude at 10²¹ per cm³. Phonon drag and polarons are left out, and whether the crystal can be so doped or so heated isn't calculated.", "The remaining notes are on the crystal's structure and ground state.", "The gap in r²SCAN is typically 20 to 30% too narrow, by our tests."], "caution": "Some of these results are doubtful; see the notes after them.", "values": {"net_doping_per_cm3": [1e+18, 1e+19, 1e+20, 1e+21], "seebeck_coefficient_microvolt_per_K": {"300 K": [-696, -498, -304, -130], "600 K": [-778, -580, -382, -188], "900 K": [-818, -620, -421, -224]}, "seebeck_coefficient_with_scattering_by_density_of_states_microvolt_per_K": {"300 K": [-622, -424, -231, -67], "600 K": [-718, -519, -322, -130], "900 K": [-770, -571, -373, -176]}, "seebeck_coefficient_by_axis_microvolt_per_K": {"a": {"300 K": [-698, -500, -306, -132], "600 K": [-781, -582, -385, -190], "900 K": [-821, -623, -424, -227]}, "c": {"300 K": [-688, -490, -295, -121], "600 K": [-768, -569, -371, -176], "900 K": [-805, -607, -409, -210]}}, "conductivity_over_relaxation_time_1e18_per_ohm_m_s": {"300 K": [0.012, 0.12, 1.2, 10], "600 K": [0.0072, 0.072, 0.71, 6.2], "900 K": [0.0044, 0.044, 0.44, 4.0]}, "conductivity_over_relaxation_time_by_axis_1e18_per_ohm_m_s": {"a": {"300 K": [0.014, 0.14, 1.4, 12], "600 K": [0.0086, 0.086, 0.85, 7.5], "900 K": [0.0054, 0.054, 0.53, 4.9]}, "c": {"300 K": [0.0077, 0.077, 0.75, 6.2], "600 K": [0.0044, 0.044, 0.43, 3.7], "900 K": [0.0026, 0.026, 0.25, 2.3]}}, "fermi_level_above_the_conduction_band_bottom_eV": {"300 K": [-0.14, -0.08, -0.02, 0.06], "600 K": [-0.36, -0.24, -0.12, 0.01], "900 K": [-0.61, -0.43, -0.25, -0.06]}, "conductivity_mass_in_electron_masses": {"300 K": [2.4, 2.4, 2.4, 2.8], "600 K": [3.9, 3.9, 4.0, 4.5], "900 K": [6.3, 6.3, 6.4, 7.0]}, "seebeck_mass_in_electron_masses": {"300 K": [4.8, 4.8, 4.9, 5.0], "600 K": [4.5, 4.5, 4.5, 4.3], "900 K": [4.1, 4.1, 4.1, 3.9]}, "highest_power_factor_over_relaxation_time_1e10_W_per_m_K2_s": {"300 K": 17, "600 K": 22, "900 K": 20}, "doping_at_that_power_factor_per_cm3": {"300 K": 7e+20, "600 K": 1e+21, "900 K": 1e+21}, "seebeck_coefficient_at_that_power_factor_microvolt_per_K": {"300 K": -156, "600 K": -191, "900 K": -224}, "gap_of_these_bands_eV": 5.27}, "structure": {"cell": {"a": 5.049, "c": 16.655}, "sites": [["Sr", "3a", 0, 0, 0], ["Zr", "3b", 0, 0, 0.5], ["B", "6c", 0, 0, 0.2401], ["O", "18f", 0.0375, 0.4268, 0.908]], "relaxed_in": "r²SCAN", "starting_structure": "a calculated one, made by putting other elements into a structure from the Materials Project or the Crystallography Open Database and relaxing it with the learned potential PET-OMat"}, "ground_state": {"method": "r²SCAN", "program": "dft", "energy_above_hull_meV_per_atom": 0, "magnetic_order": "none"}, "notes_on_the_results": {"notes": ["The bands have a gap of 5.27 eV, against a gap of 5.27 eV without spin–orbit coupling.", "Within 0.3 eV of their bottom, the conduction bands have minima at the zone-boundary point k = (0, 0.5, 1) (3 valleys), at the zone-boundary point k = (0, 0, 1.5) (one valley, 0.04 eV higher) and at Γ (one valley, 0.23 eV higher). Here k is in the reciprocal axes of the conventional cell. Valleys with a barrier of under 15 meV between them count as one.", "The highest power factor is sought among the dopings of 10¹⁷ to 10²¹ per cm³ that give the coefficient the carriers' own sign, and leave the Fermi level within 0.5 eV of the gap. At 900 K it is still rising at one of those limits."]}, "run_times": {"this_property": ["r²SCAN+SOC single point with band energies, 2 runs (10 atoms, 81 k-points): 13 s (bands at 56 k-points) and 14 s (bands at 98 k-points) on 16 vCPUs (Intel Xeon).", "BoltzTraP2, band interpolation and Boltzmann transport (10 atoms, 12 bands, 126 irreducible k-points): 8 s on 4 vCPUs (AMD EPYC).", "BoltzTraP2, band interpolation and search for valleys (10 atoms, 12 bands, 126 irreducible k-points): 2 s on 4 vCPUs (AMD EPYC).", "Together these used 7.9 vCPU-minutes."]}}